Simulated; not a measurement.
{"formula": "TiCrAl6", "space_group": "P4/mmm", "property": "relaxed structure and formation energy", "method": {"name": "r²SCAN", "program": "dft", "known_error": "On magnetic metals in our tests, it missed measured formation enthalpies by 0.08 eV per atom and volumes by 2% on average. Its competing phases and elements may have used any of our builds. Put on one zero, their energies agreed within 0.13 meV per atom in nine of ten, but about one magnetic run in fifty ended in another state."}, "notes": ["A learned potential took the relaxation's first steps, and DFT finished it. No distortion of lower symmetry was looked for, except any that an order of spins or orbitals brings, so the crystal may be unstable against one.", "The hull is built from a list of measured and predicted phases of these elements, in the same method. Most of those were relaxed by a learned potential and then loosely by DFT, which in a few left the potential's cell as it was.", "In our tests the cohesive energies of 22 transition metals missed by 0.4 eV per atom on average, and a compound carries its elements' errors in proportion.", "The states at the Fermi level are averaged over about 0.1 eV.", "A label such as Al1 counts that element's sites, in the structure's order.", "The formation energy is relative to ω-Ti (lower in r²SCAN than its usual form), antiferromagnetic bcc Cr and fcc Al.", "r²SCAN puts the magnetic metals Cr, Fe and Co too low in energy beside many of their compounds, so one that has been made can seem unstable, most of all where that element is among its competing phases. In our tests, the formation energies of CoSb, Co₂P, Zr₂Co, HfCo₂, FeGe, FeSi and Cr₃Si lay about 0.1 to 0.2 eV per atom above measured ones, but those of Pt's alloys with Cr or Fe (CrPt₃, FePt, FePt₃ and Fe₃Pt) lay about as far below.", "r²SCAN can give a metal moments that are too large, or that the real one lacks, and can choose the wrong order."], "values": {"formation_energy_eV_per_atom": -0.282, "energy_above_hull_meV_per_atom": 39, "cohesive_energy_eV_per_atom": 4.0, "band_gap_eV": 0.0, "states_at_fermi_level_per_eV_per_atom": 0.3, "unenhanced_sommerfeld_coefficient_mJ_per_K2_per_mol_of_atoms": 0.7, "density_g_per_cm3": 3.57, "volume_Å3_per_atom": 15.22, "magnetic_order": "ferromagnetic", "kind_of_order_is_decided_in_this_method": true, "net_moment_μB_per_formula_unit": 3.3, "dimensions_of_bonding": 3, "is_polar": false, "nearest_neighbours_Å": {"Al–Al": 2.75, "Cr–Al": 2.75, "Ti–Al": 2.78}, "neighbours": {"Ti": "12 Al (4 at 2.78 and 8 at 2.82 Å) [cuboctahedron]", "Cr": "12 Al (8 at 2.75 and 4 at 2.78 Å) [cuboctahedron]", "Al1": "4 Ti at 2.78 Å and 8 Al at 2.82 Å [cuboctahedron]", "Al2": "8 Al at 2.75 Å and 4 Cr at 2.78 Å [cuboctahedron]", "Al3": "2 Cr at 2.75 Å, 8 Al (2 at 2.75, 4 at 2.78 and 2 at 2.82 Å) and 2 Ti at 2.82 Å [cuboctahedron]"}, "shortest_distances_of_other_pairs_Å": {"Ti–Ti": 3.93, "Cr–Cr": 3.93, "Ti–Cr": 3.95}, "lowest_mixture_of_other_formulas": [{"formula": "CrAl3", "space_group": "I4/mmm", "share_of_atoms": 0.5, "formation_energy_eV_per_atom": -0.201, "structure_is_from": "the Materials Project"}, {"formula": "TiAl3", "space_group": "I4/mmm", "share_of_atoms": 0.5, "formation_energy_eV_per_atom": -0.44}], "energy_above_that_mixture_meV_per_atom": 39}, "structure": {"cell": {"a": 3.925, "c": 7.901}, "sites": [["Ti", "1a", 0, 0, 0], ["Cr", "1b", 0, 0, 0.5], ["Al", "1c", 0.5, 0.5, 0], ["Al", "1d", 0.5, 0.5, 0.5], ["Al", "4i", 0, 0.5, 0.2561]], "relaxed_in": "r²SCAN", "before_relaxation": {"source": "a calculated one from the Alexandria database", "space_group": "P4/mmm", "cell": {"a": 3.944, "c": 7.868}, "sites": [["Ti", "1a", 0, 0, 0], ["Cr", "1b", 0, 0, 0.5], ["Al", "1c", 0.5, 0.5, 0], ["Al", "1d", 0.5, 0.5, 0.5], ["Al", "4i", 0, 0.5, 0.2582]]}}, "notes_on_the_results": {"notes": ["Another structure of this formula, one built by analogy with a form of TiMoAl₆, in space group P4/mmm too but with its atoms arranged differently, lies 29 meV per atom below the crystal. That structure has a formation energy of −0.311 eV per atom and 15.2 Å³ per atom, and is listed with 8 atoms in its primitive cell. On its own mesh of k-points, that structure's gap is zero in r²SCAN."]}, "run_times": {"relaxation_and_ground_state": ["The learned potential PET-OMat, first guess at the structure, which DFT may not use (8 atoms): 10 s on 4 vCPUs (AMD EPYC).", "r²SCAN single point, 10 runs (spin-polarised): from 8 s (8 atoms, 64 k-points) to 22 s (8 atoms, 810 k-points) on 4 vCPUs (Intel Xeon), summing to 2.7 min.", "r²SCAN single point, 5 runs (spin-polarised): from 7 s (16 atoms, 150 k-points, light settings) to 50 s (32 atoms, 196 k-points) on 16 vCPUs (Intel Xeon), summing to 1.8 min.", "r²SCAN relaxation, 4 runs (spin-polarised): from 8 s (8 atoms, 810 k-points, 4 steps) to 26 s (16 atoms, 392 k-points, 4 steps) on 16 vCPUs (Intel Xeon), summing to 57 s.", "r²SCAN single point with band energies (8 atoms, 784 k-points, bands at 186 k-points, spin-polarised): 19 s on 16 vCPUs (Intel Xeon).", "Together these used 60 vCPU-minutes."]}}